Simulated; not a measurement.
{"formula": "Pd6In2Bi", "space_group": "P-62m", "property": "Bader charges", "method": {"name": "r²SCAN, with Bader's analysis of the density", "program": "our DFT code", "known_error": "In our tests on over 100 crystals, our DFT code's and VASP's mean charges of an element differed by 0.01 e in the median, and by about 0.3 e at most, in perchlorates, where our DFT code's match a calculation with all the electrons."}, "notes": ["A Bader charge is not an oxidation state: in a salt it's usually smaller, and in an alloy it also counts how the atoms share the space.", "Our own script averages the atoms' charges, and gives any maximum of the density on a bond between two like atoms of a non-metal or metalloid to those atoms.", "Electrons between the atoms, as in an electride, count as an atom's unless the density has a maximum there.", "The values leave out spin–orbit coupling."], "values": {"mean_charges_e": {"Pd": -0.31, "In": 0.69, "Bi": 0.52}, "mean_basin_volumes_Å3": {"Pd": 17.8, "In": 15.9, "Bi": 18.8}}, "structure": {"cell": {"a": 7.543, "c": 3.196}, "sites": [["Pd", "3f", 0.2985, 0, 0], ["Pd", "3g", 0.6223, 0, 0.5], ["In", "2c", "1/3", "2/3", 0], ["Bi", "1b", 0, 0, 0.5]], "relaxed_in": "r²SCAN", "starting_structure": "a calculated one from the Alexandria database"}, "ground_state": {"method": "r²SCAN", "program": "our DFT code", "energy_above_hull_meV_per_atom": 85, "magnetic_order": "none"}, "run_times": {"this_property": ["Our DFT code, r²SCAN single point with Bader charges (9 atoms, 784 k-points): 58 s on 4 vCPUs (Intel Xeon)."]}}